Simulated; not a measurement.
{"formula": "ZrSe2", "space_group": "P-3m1", "property": "cell", "units": {"volume": "Å³ per atom", "a": "Å", "c": "Å"}, "notes": ["A calculated cell leaves out zero-point and thermal expansion, unless its method names them.", "The starting structure is a calculated one from the Materials Project, with 3 atoms in the primitive cell.", "A method without structure_from relaxed the crystal itself. Its time sums all of its runs on this crystal, with any search of magnetic orders. A method with structure_from starts from that ground state, whose runs its time leaves out, and so does one with relaxed_again_from, which then relaxes the crystal by its own method. Runs on elements and free atoms, which many crystals share, are mostly left out too. Machines differ, so like runs' times can differ severalfold. K-points are counted before symmetry."], "caution": "Some of these results are doubtful; see the notes after them.", "calculated": {"the local density approximation": [{"method": "LDA", "program": "our DFT code", "values": {"volume": 23.45, "a": 3.694, "c": 5.954}, "vCPU_hours": 0.12, "longest_run": "Our DFT code, LDA relaxation (3 atoms, 700 k-points, 5 steps): 18 s on 4 vCPUs (Intel Xeon)"}], "GGAs": [{"method": "BLYP", "program": "our DFT code", "caution": "Some of these results are doubtful; see the notes after them.", "values": {"volume": 49.46, "a": 3.893, "c": 11.303}, "vCPU_hours": 0.16, "longest_run": "Our DFT code, BLYP relaxation, unconverged (3 atoms, 288 k-points, 30 steps): 1.7 min on 4 vCPUs (Intel Xeon)"}, {"method": "PBE", "program": "VASP 6.6.1", "values": {"volume": 28.79, "a": 3.799, "c": 6.911}}, {"method": "PBE", "program": "our DFT code", "values": {"volume": 28.67, "a": 3.798, "c": 6.883}, "vCPU_hours": 0.034, "longest_run": "Our DFT code, PBE relaxation (3 atoms, 288 k-points, 10 steps): 10 s on 4 vCPUs (AMD EPYC)"}, {"method": "PBEsol", "program": "our DFT code", "values": {"volume": 24.64, "a": 3.729, "c": 6.139}, "vCPU_hours": 0.081, "longest_run": "Our DFT code, PBEsol single point (3 atoms, 450 k-points, spin-polarised, light settings): 11 s on 4 vCPUs (Intel Xeon)"}, {"method": "PBEsol", "program": "VASP 6.6.1", "values": {"volume": 24.69, "a": 3.733, "c": 6.136}}, {"method": "revPBE", "program": "our DFT code", "caution": "Some of these results are doubtful; see the notes after them.", "values": {"volume": 38.19, "a": 3.828, "c": 9.027}, "vCPU_hours": 0.074, "longest_run": "Our DFT code, revPBE relaxation (3 atoms, 288 k-points, 20 steps): 26 s on 4 vCPUs (AMD EPYC)"}, {"method": "RPBE", "program": "our DFT code", "caution": "Some of these results are doubtful; see the notes after them.", "values": {"volume": 34.88, "a": 3.838, "c": 8.202}, "vCPU_hours": 0.052, "longest_run": "Our DFT code, RPBE relaxation (3 atoms, 288 k-points, 17 steps): 19 s on 4 vCPUs (AMD EPYC)"}], "GGAs with dispersion forces": [{"method": "BEEF-vdW", "program": "VASP 6.6.1", "values": {"volume": 27.98, "a": 3.814, "c": 6.663}}, {"method": "optB86b-vdW", "program": "VASP 6.6.1", "values": {"volume": 25.14, "a": 3.762, "c": 6.156}}, {"method": "optB88-vdW", "program": "VASP 6.6.1", "values": {"volume": 25.76, "a": 3.793, "c": 6.204}}, {"method": "PBE+D3", "program": "our DFT code", "values": {"volume": 24.32, "a": 3.736, "c": 6.036}, "vCPU_hours": 0.13, "longest_run": "Our DFT code, PBE+D3 single point with band energies (3 atoms, 756 k-points, bands at 1,190 k-points): 20 s on 4 vCPUs (Intel Xeon)"}, {"method": "rev-vdW-DF2", "program": "VASP 6.6.1", "values": {"volume": 25.15, "a": 3.765, "c": 6.145}}, {"method": "revPBE+D3", "program": "our DFT code", "values": {"volume": 23.45, "a": 3.708, "c": 5.91}, "vCPU_hours": 0.14, "longest_run": "Our DFT code, revPBE+D3 relaxation (3 atoms, 288 k-points, 8 steps): 19 s on 4 vCPUs (Intel Xeon)"}, {"method": "rVV10", "program": "VASP 6.6.1", "values": {"volume": 26.15, "a": 3.826, "c": 6.19}}, {"method": "vdW-DF-cx", "program": "VASP 6.6.1", "values": {"volume": 24.58, "a": 3.738, "c": 6.092}}, {"method": "vdW-DF2", "program": "VASP 6.6.1", "values": {"volume": 28.5, "a": 3.917, "c": 6.436}}, {"method": "vdW-DF3-opt2", "program": "VASP 6.6.1", "values": {"volume": 24.88, "a": 3.757, "c": 6.107}}], "meta-GGAs": [{"method": "LAK", "program": "VASP 6.6.1", "values": {"volume": 27.65, "a": 3.862, "c": 6.422}}, {"method": "MS2", "program": "VASP 6.6.1", "values": {"volume": 26.72, "a": 3.783, "c": 6.467}}, {"method": "OFR2", "program": "VASP 6.6.1", "values": {"volume": 25.5, "a": 3.764, "c": 6.234}}, {"method": "revTPSS", "program": "VASP 6.6.1", "values": {"volume": 25.99, "a": 3.762, "c": 6.362}}, {"method": "r²SCAN", "program": "our DFT code", "values": {"volume": 26.88, "a": 3.809, "c": 6.418}, "vCPU_hours": 0.038, "longest_run": "Our DFT code, r²SCAN relaxation (3 atoms, 288 k-points, 6 steps): 7 s on 4 vCPUs (Intel Xeon)"}, {"method": "r²SCAN", "program": "VASP 6.6.1", "values": {"volume": 26.87, "a": 3.808, "c": 6.418}}, {"method": "r²SCAN", "program": "ABINIT 10.8.3", "values": {"volume": 26.83, "a": 3.805, "c": 6.42}}, {"method": "r²SCAN+D3", "program": "our DFT code", "values": {"volume": 25.52, "a": 3.785, "c": 6.171}, "vCPU_hours": 0.046, "longest_run": "Our DFT code, r²SCAN+D3 relaxation (3 atoms, 288 k-points, 8 steps): 13 s on 4 vCPUs (AMD EPYC)"}, {"method": "r²SCAN+D4", "program": "our DFT code", "values": {"volume": 26.06, "a": 3.796, "c": 6.265}, "vCPU_hours": 0.04, "longest_run": "Our DFT code, r²SCAN+D4 relaxation (3 atoms, 576 k-points, 2 steps): 13 s on 4 vCPUs (Intel Xeon)"}, {"method": "r²SCAN+rVV10", "program": "our DFT code", "values": {"volume": 25.62, "a": 3.788, "c": 6.183}, "vCPU_hours": 0.041, "longest_run": "Our DFT code, r²SCAN+rVV10 relaxation (3 atoms, 288 k-points, 7 steps): 8 s on 4 vCPUs (Intel Xeon)"}, {"method": "r²SCAN-L", "program": "VASP 6.6.1", "values": {"volume": 26.7, "a": 3.802, "c": 6.4}}, {"method": "SCAN", "program": "VASP 6.6.1", "values": {"volume": 26.57, "a": 3.804, "c": 6.361}}], "hybrid functionals": [{"method": "B3LYP", "program": "our DFT code", "caution": "Some of these results are doubtful; see the notes after them.", "values": {"volume": 41.27, "a": 3.872, "c": 9.538}, "vCPU_hours": 1.3, "longest_run": "Our DFT code, B3LYP relaxation (3 atoms, 144 k-points, 22 steps): 3.9 min on 16 vCPUs (AMD EPYC)"}, {"method": "HSE06", "program": "our DFT code", "values": {"volume": 28.2, "a": 3.797, "c": 6.777}, "vCPU_hours": 0.26, "longest_run": "Our DFT code, HSE06 relaxation (3 atoms, 144 k-points, 6 steps): 33 s on 16 vCPUs (Intel Xeon)"}, {"method": "HSE06", "program": "VASP 6.6.1", "values": {"volume": 28.15, "a": 3.79, "c": 6.79}}, {"method": "HSE06+D3", "program": "our DFT code", "values": {"volume": 23.75, "a": 3.722, "c": 5.94}, "vCPU_hours": 0.71, "longest_run": "Our DFT code, HSE06+D3 relaxation (3 atoms, 144 k-points, 8 steps): 87 s on 16 vCPUs (AMD EPYC)"}, {"method": "HSEsol", "program": "our DFT code", "values": {"volume": 25.36, "a": 3.751, "c": 6.243}, "vCPU_hours": 0.52, "longest_run": "Our DFT code, HSEsol relaxation (3 atoms, 144 k-points, 7 steps): 59 s on 16 vCPUs (AMD EPYC)"}, {"method": "PBE0", "program": "our DFT code", "values": {"volume": 28.24, "a": 3.797, "c": 6.786}, "vCPU_hours": 0.19, "longest_run": "Our DFT code, PBE0 relaxation (3 atoms, 144 k-points, 6 steps): 19 s on 16 vCPUs (AMD EPYC)"}, {"method": "r²SCAN0", "program": "our DFT code", "values": {"volume": 26.87, "a": 3.807, "c": 6.421}, "vCPU_hours": 0.42, "longest_run": "Our DFT code, r²SCAN0 relaxation (3 atoms, 144 k-points, 4 steps): 50 s on 16 vCPUs (AMD EPYC)"}, {"method": "r²SCANh", "program": "our DFT code", "values": {"volume": 26.93, "a": 3.811, "c": 6.422}, "vCPU_hours": 0.26, "longest_run": "Our DFT code, r²SCANh relaxation (3 atoms, 144 k-points, 6 steps): 32 s on 16 vCPUs (Intel Xeon)"}]}, "without_a_value": [{"methods": ["AM05 in VASP"], "why": "It gave no result. The electrons did not reach self-consistency."}], "notes_on_the_results": {"notes_on_several_methods": [{"methods": ["BLYP", "revPBE", "RPBE", "B3LYP"], "note": "Its relaxation moved far from the starting structure, so its bonding may differ from the real crystal's."}, {"methods": ["BLYP", "revPBE", "RPBE", "B3LYP"], "note": "Its layers, chains or molecules are all but unbound in this functional, so its volume probably depends on where the relaxation stopped."}]}}